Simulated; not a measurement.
{"series": "Ions by the loss of OH2 from In(OH2)X, in the gas", "what_changes": "the ligand X", "about": "These values are gathered from the members' own records, and the series may have further members that aren't given here. A pair of members is compared in the methods that have both. The methods disagree on it if two put it in opposite orders, each by more than any stated margin, and it's otherwise too close to tell if one is within that margin. Signs are counted likewise. A percentage is null where the mean size is within the margin. Agreement between methods doesn't show that they're right.", "quantities": [{"quantity": "the threshold at 0 K of dissociative ionisation, in eV", "methods_and_checks": ["A threshold is the least energy that an electron has to bring for the parts at rest, with no barrier or resonance calculated, and a negative one means that the step gives out energy. Single points in PySCF, in a triple-zeta basis with diffuse functions (quadruple zeta for CCSD(T)), on ωB97X-D3(BJ) structures, with a shared spin–orbit shift and, unless the value is vertical, zero-point energy. A member may never have been made. Each ion has the lowest form that any start reached. Other isomers weren't searched for, and may lie lower. The check that follows covers only the members that are marked as within it. On 16 measured thresholds of dissociative ionisation (of halomethanes, three hydrides and three carbonyls), ωB97M-V is off by a mean of 0.25 eV (2.1%), which passes the limit of 3% that was set beforehand, as do its trends."], "members": [{"member": "e⁻ + InH(OH2) → InH⁺ + H2O + 2 e⁻ (X = H)", "ωB97M-V": 8.29, "PBE0-D3(BJ)": 8.2, "r²SCAN-D4": 8.19, "B2GP-PLYP-D3(BJ)": 8.21, "CCSD(T)": 8.28}, {"member": "e⁻ + InMe(OH2) → InMe⁺ + H2O + 2 e⁻ (X = Me)", "ωB97M-V": 7.64, "PBE0-D3(BJ)": 7.51, "r²SCAN-D4": 7.52, "B2GP-PLYP-D3(BJ)": 7.55, "CCSD(T)": 7.64}], "agreement": {"margin": 0.05, "all methods": {"on_each_member's_sign": {"agree": 2, "disagree": 0}, "on_each_pair's_order": {"agree": 1, "disagree": 0}}, "PBE0-D3(BJ) against ωB97M-V": {"on_each_member's_sign": {"agree": 2, "disagree": 0}, "on_each_pair's_order": {"agree": 1, "disagree": 0}, "mean_difference": -0.11, "mean_absolute_difference_as_percent_of_the_mean_size": 1.4, "mean_absolute_difference_in_changes_between_members_as_percent_of_their_mean_size": 6.2}, "r²SCAN-D4 against ωB97M-V": {"on_each_member's_sign": {"agree": 2, "disagree": 0}, "on_each_pair's_order": {"agree": 1, "disagree": 0}, "mean_difference": -0.11, "mean_absolute_difference_as_percent_of_the_mean_size": 1.4, "mean_absolute_difference_in_changes_between_members_as_percent_of_their_mean_size": 3.1}, "B2GP-PLYP-D3(BJ) against ωB97M-V": {"on_each_member's_sign": {"agree": 2, "disagree": 0}, "on_each_pair's_order": {"agree": 1, "disagree": 0}, "mean_difference": -0.085, "mean_absolute_difference_as_percent_of_the_mean_size": 1.1, "mean_absolute_difference_in_changes_between_members_as_percent_of_their_mean_size": 1.5}, "CCSD(T) against ωB97M-V": {"on_each_member's_sign": {"agree": 2, "disagree": 0}, "on_each_pair's_order": {"agree": 1, "disagree": 0}, "mean_difference": -0.005, "mean_absolute_difference_as_percent_of_the_mean_size": 0.1, "mean_absolute_difference_in_changes_between_members_as_percent_of_their_mean_size": 1.5}}}, {"quantity": "the threshold at 0 K of dissociative attachment, with the electron on what remains, in eV", "methods_and_checks": ["A threshold is the least energy that an electron has to bring for the parts at rest, with no barrier or resonance calculated, and a negative one means that the step gives out energy. Single points in PySCF, in a triple-zeta basis with diffuse functions (quadruple zeta for CCSD(T)), on ωB97X-D3(BJ) structures, with a shared spin–orbit shift and, unless the value is vertical, zero-point energy. A member may never have been made. Each ion has the lowest form that any start reached. Other isomers weren't searched for, and may lie lower. Thresholds of attachment aren't checked against measurements."], "members": [{"member": "e⁻ + InH(OH2) → InH⁻ + H2O (X = H)", "ωB97M-V": 0.01, "PBE0-D3(BJ)": -0.1, "r²SCAN-D4": -0.15, "B2GP-PLYP-D3(BJ)": 0.02, "CCSD(T)": -0.05}, {"member": "e⁻ + InMe(OH2) → InMe⁻ + H2O (X = Me)", "ωB97M-V": 0.13, "PBE0-D3(BJ)": 0.0, "r²SCAN-D4": -0.04, "B2GP-PLYP-D3(BJ)": 0.12, "CCSD(T)": 0.06}], "agreement": {"margin": 0.05, "all methods": {"on_each_member's_sign": {"agree": 0, "disagree": 0, "too_close_to_tell": 2}, "on_each_pair's_order": {"agree": 1, "disagree": 0}}, "PBE0-D3(BJ) against ωB97M-V": {"on_each_member's_sign": {"agree": 0, "disagree": 0, "too_close_to_tell": 2}, "on_each_pair's_order": {"agree": 1, "disagree": 0}, "mean_difference": -0.12, "mean_absolute_difference_as_percent_of_the_mean_size": 171.4, "mean_absolute_difference_in_changes_between_members_as_percent_of_their_mean_size": 16.7}, "r²SCAN-D4 against ωB97M-V": {"on_each_member's_sign": {"agree": 0, "disagree": 0, "too_close_to_tell": 2}, "on_each_pair's_order": {"agree": 1, "disagree": 0}, "mean_difference": -0.165, "mean_absolute_difference_as_percent_of_the_mean_size": 235.7, "mean_absolute_difference_in_changes_between_members_as_percent_of_their_mean_size": 8.3}, "B2GP-PLYP-D3(BJ) against ωB97M-V": {"on_each_member's_sign": {"agree": 1, "disagree": 0, "too_close_to_tell": 1}, "on_each_pair's_order": {"agree": 1, "disagree": 0}, "mean_difference": 0.0, "mean_absolute_difference_as_percent_of_the_mean_size": 14.3, "mean_absolute_difference_in_changes_between_members_as_percent_of_their_mean_size": 16.7}, "CCSD(T) against ωB97M-V": {"on_each_member's_sign": {"agree": 1, "disagree": 0, "too_close_to_tell": 1}, "on_each_pair's_order": {"agree": 1, "disagree": 0}, "mean_difference": -0.065, "mean_absolute_difference_as_percent_of_the_mean_size": 92.9, "mean_absolute_difference_in_changes_between_members_as_percent_of_their_mean_size": 8.3}}}]}